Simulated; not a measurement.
{"formula": "VCr2Ge", "space_group": "P4_2/mmc", "property": "relaxed structure and formation energy", "method": {"name": "r²SCAN", "program": "dft", "known_error": "On magnetic metals in our tests, it missed measured formation enthalpies by 0.08 eV per atom and volumes by 2% on average. Its competing phases and elements may have used any of our builds. Put on one zero, their energies agreed within 0.13 meV per atom in nine of ten, but about one magnetic run in fifty ended in another state."}, "notes": ["A learned potential took the relaxation's first steps, and DFT finished it. No distortion of lower symmetry was looked for, except any that an order of spins or orbitals brings, so the crystal may be unstable against one.", "The hull is built from a list of measured and predicted phases of these elements, in the same method. Most of those were relaxed by a learned potential and then loosely by DFT, which in a few left the potential's cell as it was.", "In our tests the cohesive energies of 22 transition metals missed by 0.4 eV per atom on average, and a compound carries its elements' errors in proportion.", "The states at the Fermi level are averaged over about 0.1 eV.", "The formation energy is relative to bcc V, antiferromagnetic bcc Cr and diamond Ge.", "r²SCAN puts the magnetic metals Cr, Fe and Co too low in energy beside many of their compounds, so one that has been made can seem unstable, most of all where that element is among its competing phases. In our tests, the formation energies of CoSb, Co₂P, Zr₂Co, HfCo₂, FeGe, FeSi and Cr₃Si lay about 0.1 to 0.2 eV per atom above measured ones, but those of Pt's alloys with Cr or Fe (CrPt₃, FePt, FePt₃ and Fe₃Pt) lay about as far below.", "r²SCAN can give a metal moments that are too large, or that the real one lacks, and can choose the wrong order."], "caution": "Some of these results are doubtful; see the notes after them.", "structure": {"cell": {"a": 4.677, "c": 4.654}, "sites": [["V", "2e", 0, 0, 0.25], ["Cr", "4k", 0.251, 0.5, 0.5], ["Ge", "2c", 0, 0.5, 0]], "relaxed_in": "r²SCAN", "before_relaxation": {"source": "a calculated one from the Open Quantum Materials Database", "space_group": "P4_2/mmc", "cell": {"a": 4.629, "c": 4.6}, "sites": [["V", "2e", 0, 0, 0.25], ["Cr", "4k", 0.2533, 0.5, 0.5], ["Ge", "2c", 0, 0.5, 0]]}}, "values": {"formation_energy_eV_per_atom": -0.134, "energy_above_hull_meV_per_atom": 44, "cohesive_energy_eV_per_atom": 4.02, "band_gap_eV": 0.0, "states_at_fermi_level_per_eV_per_atom": 0.49, "unenhanced_sommerfeld_coefficient_mJ_per_K2_per_mol_of_atoms": 1.16, "density_g_per_cm3": 7.42, "volume_Å3_per_atom": 12.73, "magnetic_order": "antiferromagnetic", "kind_of_order_is_decided_in_this_method": true, "net_moment_μB_per_formula_unit": 0.0, "dimensions_of_bonding": 3, "is_polar": false, "nearest_neighbours_Å": {"Cr–Cr": 2.33, "V–V": 2.33, "Cr–Ge": 2.61}, "neighbours": {"V": "2 V at 2.33 Å (180° apart), 4 Ge at 2.61 Å and 8 Cr at 2.86 Å", "Cr": "6 Cr (1 at 2.33, 1 at 2.35 and 4 at 2.85 Å), 4 Ge at 2.61 Å and 4 V at 2.86 Å", "Ge": "8 Cr at 2.61 Å and 4 V at 2.61 Å [icosahedron]"}, "lowest_mixture_of_other_formulas": [{"formula": "V5Ge3", "space_group": "I4/mcm", "share_of_atoms": 0.4, "formation_energy_eV_per_atom": -0.422, "structure_is_from": "the Materials Project"}, {"formula": "Cr", "share_of_atoms": 0.333}, {"formula": "Cr5Ge3", "space_group": "I4/mcm", "share_of_atoms": 0.267, "formation_energy_eV_per_atom": -0.012, "structure_is_from": "the Materials Project"}], "energy_above_that_mixture_meV_per_atom": 37}, "notes_on_the_results": {"notes": ["The crystal lies 44 meV per atom above another structure of this formula, one built by analogy with a form of Mn₂VGe, in space group Fm-3m. That structure has a formation energy of −0.179 eV per atom and 13.0 Å³ per atom, and is listed with 4 atoms in its primitive cell. On its own mesh of k-points, that structure's gap is zero in r²SCAN.", "In its magnetic order, a distortion strains the crystal by up to 0.6%, which is averaged out in the structure that is given."]}, "run_times": {"relaxation_and_ground_state": ["The learned potential PET-OMat, first guess at the structure, which DFT may not use (8 atoms): 10 s on 4 vCPUs (AMD EPYC).", "r²SCAN single point, 22 runs: from 9 s (8 atoms, 320 k-points, light settings) to 1.8 min (16 atoms, 144 k-points, spin-polarised, light settings) on 4 vCPUs (Intel Xeon), summing to 15 min.", "r²SCAN single point, 3 runs (spin-polarised): from 11 s to 29 s (both of those: 8 atoms, 864 k-points) on 16 vCPUs, summing to 59 s.", "r²SCAN relaxation, 2 runs (8 atoms, 360 k-points, 6 steps): 17 to 20 s each on 4 vCPUs (Intel Xeon).", "r²SCAN relaxation, 2 runs (8 atoms, spin-polarised): 29 s (392 k-points, 8 steps) and 31 s (320 k-points, 9 steps) on 16 vCPUs (Intel Xeon).", "r²SCAN single point with band energies (8 atoms, 864 k-points, bands at 329 k-points, spin-polarised): 52 s on 16 vCPUs (Intel Xeon).", "Together these used 1.8 vCPU-hours."]}}